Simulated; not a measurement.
{"title": "A matched pair for the selective deposition of HfO₂: Hf(NMe₂)₄, with SiH₃(nBu) as the inhibitor, on W(110) and on HfO₂", "precursor": "Hf(NMe₂)₄ [tetrakis(dimethylamido)hafnium]", "inhibitor": "SiH₃(nBu) [butylsilane]", "series": ["Selective deposition: Hf(NMe₂)₄ [tetrakis(dimethylamido)hafnium], after each inhibitor, on two surfaces. The first is bare W(110), and the second is amorphous HfO₂ with 6.7 OH per nm²"], "method": "Plane-wave PAW DFT, on periodic slabs. Learned potentials quenched any glass and proposed the poses and paths, and r²SCAN+rVV10 refined the lowest, so it gives the structures, bond lengths and charges. The other functionals' energies are single points on those structures, with hybrids only where the slab has a gap. A lower pose or path may exist, and only a few sorts of first reaction were searched. On a layer those were up to three sorts at what is left of the surface, and one attack on the inhibitor.", "known_errors": "Such calculations failed our test of whether they predict a measured selectivity. A kinetic rule, which we fixed beforehand, turned their energies into a call of growth on one surface, on the other, or with no selectivity. It was right for 22 of 50 published cases (44%), where always saying “no selectivity” is right for 25. Of the 25 selective cases it got 6 and had 3 backwards, and it called 9 of the other 25 selective. Where all the functionals agreed it was right for 19 of 38. On 24 further cases it got 11, as does that same guess. This tests the slabs, the energies and that rule together, and says nothing of any one energy's accuracy. The simpler comparisons of rates that are given here weren't tested themselves, and neither they nor the methods' agreement should be read as a forecast of whether or where a film grows. Each surface is one small, ideal patch, which is taken to stay as it is. A rate is that of the most reactive site that was found, however scarce, so a face with few such sites can seem as reactive as one with many. Steps, grain boundaries, dirt, later reactions, the precursor's decomposition in the gas and the growth of nuclei are left out, so a ratio of first steps' rates isn't a film's selectivity. This method's transition states missed our check against measurements: r²SCAN+rVV10 put 18 of 19, mostly of small molecules on silicon and metals, lower against the gas than experiments do, and was off by 0.38 eV on average (76% of their mean size, or 3.7 decades in a rate at 250 °C), and rev-vdW-DF2 by 0.30 eV (59%). A second check judged r²SCAN+rVV10's mean errors by pass marks that we fixed beforehand. Its measurements are mostly of small molecules, and its desorptions mostly of weakly bound ones, near 200 K. The 55 free-energy barriers to desorption from metals were 22% off, mostly too high, which passes, but is no better than guessing one value for all (rev-vdW-DF2 was 30% off, mostly too low, and misses). Without Au and Ag r²SCAN+rVV10's error is 32%, which would miss. The 31 on bare oxides and graphite were 18% off, which passes (rev-vdW-DF2 was 29% off, and misses). The 20 prefactors of desorption were 1.5 decades off, mostly too high, which only just passes, but is no better than guessing one value for all. The 16 free-energy barriers to a first reaction on metals were 26% off, mostly too low, which misses (rev-vdW-DF2 was 26% off, mostly too low, and misses). The 14 free-energy barriers to a layer's decomposition on metals were 51% off, mostly too high, which misses, and is no better than guessing one value for all (rev-vdW-DF2 was 50% off, and misses). The worst was four times too high, in a perfect layer that left its fragments no free site, and 3 more layers gave no value. The 10 chances that a precursor reacts at a collision were 4.2 decades off, too high in 8, which misses, and is no better than guessing one value for all (rev-vdW-DF2 was 4.0 decades off, too high in 8, and misses). About half of those references are our estimates from the dose that saturates a face, whereas the calculation is for its best site. The 12 chances that H₂ or CH₄ reacts at a collision with a metal were 1.6 decades off, too high in 12, which passes (rev-vdW-DF2 was 1.0 decades off, too high in 10, and passes). The 43 full layers' densities were 27% off, which misses. On metals the outcome was right for 42 of 43 molecules that react on heating, and 18 of 27 that leave whole, which misses. Another 5 of its slowest cases hadn't ended. No rate was checked for a precursor of Mo, Ru or Hf, on a native oxide, or for any precursor on a layer.", "definitions": "Energies are electronic ones, in eV, with no zero-point term. A binding energy, a top and a reaction energy count from the surface and the molecule apart, and are negative where they lie lower. A reaction's top is its highest saddle, or what stands in for one, and its products may lie higher still. Its barrier is that top above the whole molecule's bound state, as it's given. No barrier was searched between that state and the gas or a path's start, so the desorption barrier is taken as the binding's size. A reaction's values are those of the site where its path was followed, and its product may lie lower at another. A table of the fastest reaction's rates takes each method's own fastest at each temperature. But on a layer each reaction's way in from the gas was followed too, and gives the top where it's the harder step. A layer's loss counts from the intact layer, with any co-reactant apart. It's that of one of the better-held molecules, so a weaker one may go sooner, and the last ones later. A method that has no value for it is given r²SCAN+rVV10's in the fates. Those and the uptakes are a freshly dosed layer's, before any co-reactant. A star marks what is bound to the surface, and ·H a molecule or ligand that has taken up a hydrogen.", "rates": {"about": "Rates are by transition-state theory, from each named method's energies on r²SCAN+rVV10's structures, with a value for each temperature. The spread is the range of the methods' logarithms. rev-vdW-DF2 and optB88-vdW are close kin, so their agreement shows little. Gases are ideal, with their translation, rigid rotation, symmetry number and spin. Calculated vibrations are r²SCAN+rVV10's harmonic ones, of the whole molecule and of the surface's light atoms that it engages. A small imaginary one counts as real, and any under 50 cm⁻¹ is raised to that. Estimated vibrations come from a rule of ours, which turns a gas's rigid motions into soft vibrations and is fitted to calculated ones, so their prefactors are only typical ones. On 919 calculated states, most of them outside that fit, it misses the free energy's thermal part by 12% on average (about 13-fold in a rate at 280 °C), and by far more with bulky ligands, so it's shifted to match a like calculated state where there is one. For a bulky precursor that is bonded or reacting on an insulator's layer, that shift instead comes from fits of ours to how tightly its structure is held, made on about 4,000 calculated states. With each face left out in turn, they miss those states' thermal part by 5% on average (about threefold in a rate at 250 °C). They're less sure in the most crowded states, and at a top that is no saddle. On a conductor's layer the same fits are used, and are less sure, since they were made on insulators. They're corrected there by half of their mean miss on the clean face, for that precursor or else for others. Every site is taken to cover 0.2 nm², to match the calculated one, to ignore its neighbours and to trap each molecule that strikes it while it's empty. Desorption follows from that by detailed balance. “At once” marks a constant over kT/h, about 10¹³ s⁻¹, where this theory fails and no spread is given. A reaction's rate is how fast an unreacted site is converted for good, if that were its only reaction. A product can fall back until its by-product leaves, or until a further step uses it up, which is assumed to take a second. Only the time that a site spends unreacted is counted, so a rate can exceed that step's. A reaction with no barrier, whose product lies below the bound molecule, is taken straight from the gas, with no wait as that molecule, so its rate is an upper limit. An H atom that splits off an arriving molecule on a metal is assumed not to return. The rate includes the wait for a molecule, so it can't exceed the collisions, and methods that all reach that limit may still differ on the barrier. Tunnelling, other conformers and a weakly bound molecule's free gliding are left out, so the spread isn't the whole error. These are single steps on an ideal face, and not rates of growth.", "celsius": [150, 250, 350], "pressures_Pa": {"precursor": 10, "inhibitor": 100}}, "surfaces": {"W(110)": {"is": "bare W(110)", "work_function_eV": {"r²SCAN+rVV10": 4.99}}, "HfO₂": {"is": "amorphous HfO₂ with 6.7 OH per nm²", "note": "This is one patch of 1.2 nm² of one glass, whose sites differ from each other and from other patches'.", "slab's_band_edges_from_the_vacuum_eV": {"r²SCAN+rVV10": {"highest_filled": -5.69, "lowest_empty": -1.4}, "HSE06-D3(BJ)": {"highest_filled": -6.39, "lowest_empty": -1.07}}}}, "precursor_on_the_clean_surfaces": {"W(110)": {"cell": "1.13 nm², 64 atoms before the gas, 3×3 k-points and 510 eV", "whole_molecule": {"held_by": "3 bonds between its Hf and the face's W and 3 bonds between its N and the face's W", "shortest_distances_Å": {"its Hf to the face's W": 2.97, "its N to the face's W": 2.3}, "its_most_stretched_bond": "Hf–N, by 7%", "bader_charge_of_the_bound_molecule_e": -0.37, "binding_energy_eV": {"r²SCAN+rVV10": -4.02, "rev-vdW-DF2": -3.41, "optB88-vdW": -3.36, "spread": "0.66 eV (16%)"}, "vibrations": "calculated", "desorption": {"log10_rate_constant_per_second": {"r²SCAN+rVV10": [-23.7, -14.6, -8.5], "rev-vdW-DF2": [-16.6, -8.8, -3.6], "optB88-vdW": [-15.9, -8.3, -3.2], "spread": [7.8, 6.3, 5.3]}}}, "fastest_reaction_by_r²SCAN+rVV10_at_250_C": {"equation": "Hf(NMe₂)₄ → C₈H₂₃HfN₄* + H*, by C–H scission", "sort": "scission of one of its C–H bonds", "lengths_at_its_top_Å": {"C–H, parting": 1.48}, "bader_charge_of_the_gas's_atoms_at_its_end_e": -1.24, "barrier_eV": {"r²SCAN+rVV10": 0.4, "rev-vdW-DF2": 0.37, "optB88-vdW": 0.44, "spread": "0.07 eV (18%)"}, "reaction_energy_eV": {"r²SCAN+rVV10": -4.89, "rev-vdW-DF2": -4.13, "optB88-vdW": -3.96, "spread": "0.93 eV (19%)"}, "vibrations": "calculated"}, "log10_rate_of_the_fastest_reaction_per_site_per_second": {"r²SCAN+rVV10": [4.1, 4.1, 4.0], "rev-vdW-DF2": [4.1, 4.1, 4.0], "optB88-vdW": [4.1, 4.1, 4.0], "spread": [0.0, 0.0, 0.0]}, "other_reactions": [{"equation": "Hf(NMe₂)₄ → Hf(NMe₂)₃* + NMe₂*", "doubts": ["Some of these results are doubtful; see the notes after them."], "r²SCAN+rVV10": {"reaction_energy_eV": -4.24}, "notes_on_the_results": {"doubts": ["At 250 °C its product mostly falls back.", "One of its bonds parts where no saddle was located, so its saddle is that of another stage."]}}]}, "HfO₂": {"cell": "1.19 nm², 105 atoms before the gas, 1×1 k-points and 540 eV", "doubts": ["Some of these results are doubtful; see the notes after them."], "whole_molecule": {"held_by": "1 bond between its Hf and the face's O, 1 bond between its N and the face's Hf and 1 hydrogen bond between its N and the face's H", "shortest_distances_Å": {"its Hf to the face's O": 2.13, "its N to the face's Hf": 2.33, "its N to the face's H": 1.88}, "its_most_stretched_bond": "Hf–N, by 11%", "bader_charge_of_the_bound_molecule_e": 0.07, "binding_energy_eV": {"r²SCAN+rVV10": -2.19, "rev-vdW-DF2": -1.83, "optB88-vdW": -2.14, "HSE06-D3(BJ)": -2.18, "ωB97M-V": -2.24, "spread": "0.41 eV (19%)"}, "vibrations": "calculated", "desorption": {"log10_rate_constant_per_second": {"r²SCAN+rVV10": [-2.5, 2.2, 5.5], "rev-vdW-DF2": [1.7, 5.7, 8.3], "optB88-vdW": [-1.9, 2.7, 5.9], "HSE06-D3(BJ)": [-2.4, 2.3, 5.5], "ωB97M-V": [-3.2, 1.7, 5.0], "spread": [4.9, 4.0, 3.3]}}}, "fastest_reaction_by_r²SCAN+rVV10_at_250_C": {"equation": "O–H* + Hf(NMe₂)₄ → O–Hf(NMe₂)₃* + HNMe₂", "doubts": ["Some of these results are doubtful; see the notes after them."], "sort": "exchange of its NMe₂ with the face's O–H", "lengths_at_its_top_Å": {"O–H, parting": 1.1, "H–N, forming": 1.5, "Hf–O, forming": 2.56}, "barrier_eV": {"r²SCAN+rVV10": 0.13, "rev-vdW-DF2": 0.16, "optB88-vdW": 0.12, "HSE06-D3(BJ)": 0.13, "ωB97M-V": 0.11, "spread": "0.05 eV (38%)"}, "desorption_barrier_of_the_by_product_eV": {"r²SCAN+rVV10": 1.08, "rev-vdW-DF2": 0.94, "optB88-vdW": 1.08, "HSE06-D3(BJ)": 0.92, "ωB97M-V": 1.17, "spread": "0.25 eV (23%)"}, "vibrations": "calculated and estimated", "notes_on_the_results": {"doubts": ["Another proposed path, which might be lower, came to nothing in DFT."]}}, "log10_rate_of_the_fastest_reaction_per_site_per_second": {"r²SCAN+rVV10": [4.1, 4.1, 4.0], "rev-vdW-DF2": [4.1, 4.1, 3.9], "optB88-vdW": [4.1, 4.1, 4.0], "HSE06-D3(BJ)": [4.1, 4.1, 4.0], "ωB97M-V": [4.1, 4.1, 4.0], "spread": [0.0, 0.0, 0.1]}, "other_reactions": [{"equation": "Hf(NMe₂)₄ → HfC₈H₂₄N₄(H)*, with what it took from the face in brackets", "no_result": "DFT followed it, but its top, its product or its rate was unsound, so its values are left out. As calculated it wasn't clearly faster than those that are given, though it might be."}, {"equation": "Hf(NMe₂)₄ → Hf(NMe₂)₃* + NMe₂*", "no_result": "DFT followed it, but its top, its product or its rate was unsound, so its values are left out. As calculated it wasn't clearly faster than those that are given, though it might be."}], "notes_on_the_results": {"doubts": ["The face has rearranged under the bound molecule, in that 1 of its Hf–O bonds parted. The binding includes that, and no barrier to it was searched for."]}}}, "inhibitor_on_the_clean_surfaces": {"W(110)": {"cell": "1.13 nm², 64 atoms before the gas, 3×3 k-points and 510 eV", "whole_molecule": {"held_by": "3 bonds between its Si and the face's W and 3 bonds between its H and the face's W", "shortest_distances_Å": {"its Si to the face's W": 2.5, "its H to the face's W": 1.79}, "its_most_stretched_bond": "Si–H, by 20%", "bader_charge_of_the_bound_molecule_e": -0.71, "binding_energy_eV": {"r²SCAN+rVV10": -3.58, "rev-vdW-DF2": -3.04, "optB88-vdW": -2.85, "spread": "0.73 eV (20%)"}, "vibrations": "calculated", "desorption": {"log10_prefactor_per_second_at_250_C": 18.7, "log10_rate_constant_per_second": {"r²SCAN+rVV10": [-24.1, -15.9, -10.4], "rev-vdW-DF2": [-17.7, -10.7, -6.0], "optB88-vdW": [-15.4, -8.9, -4.5], "spread": [8.7, 7.0, 5.9]}}}, "fastest_reaction_by_r²SCAN+rVV10_at_250_C": {"equation": "SiH₃(nBu) → SiH₂(nBu)* + H*", "doubts": ["Some of these results are doubtful; see the notes after them."], "sort": "scission of its Si–H bond", "bader_charge_of_the_gas's_atoms_at_its_end_e": -0.95, "reaction_energy_eV": {"r²SCAN+rVV10": -3.84, "rev-vdW-DF2": -3.27, "optB88-vdW": -3.07, "spread": "0.77 eV (20%)"}, "vibrations": "calculated", "notes_on_the_results": {"doubts": ["No barrier was found on the path to its product, so its rate is an upper limit.", "Its reaction energy is that of a lower form of the product, to which no way was calculated."]}}, "log10_rate_of_the_fastest_reaction_per_site_per_second": {"r²SCAN+rVV10": [5.4, 5.4, 5.4], "rev-vdW-DF2": [5.4, 5.4, 5.4], "optB88-vdW": [5.4, 5.4, 5.4], "spread": [0.0, 0.0, 0.0]}, "other_reactions": [{"equation": "SiH₃(nBu) → C₄H₁₁Si* + H*, by C–H scission", "doubts": ["Some of these results are doubtful; see the notes after them."], "r²SCAN+rVV10": {"reaction_energy_eV": -3.52}, "notes_on_the_results": {"doubts": ["Another proposed path, which might be lower, came to nothing in DFT."]}}]}, "HfO₂": {"cell": "1.19 nm², 105 atoms before the gas, 1×1 k-points and 540 eV", "whole_molecule": {"held_by": "no bond or hydrogen bond, going by distances", "shortest_distances_Å": {"its H to the face's Hf": 2.43}, "bader_charge_of_the_bound_molecule_e": 0.0, "binding_energy_eV": {"r²SCAN+rVV10": -0.85, "rev-vdW-DF2": -0.7, "optB88-vdW": -0.96, "HSE06-D3(BJ)": -1.05, "ωB97M-V": -0.94, "spread": "0.35 eV (41%)"}, "vibrations": "calculated", "desorption": {"log10_prefactor_per_second_at_250_C": 17.3, "log10_rate_constant_per_second": {"r²SCAN+rVV10": [8.4, 10.1, 11.3], "rev-vdW-DF2": [10.1, 11.5, 12.4], "optB88-vdW": [7.1, 9.0, 10.3], "HSE06-D3(BJ)": [6.0, 8.1, 9.6], "ωB97M-V": [7.3, 9.3, 10.5], "spread": [3.4, 2.8]}}}, "fastest_reaction_by_r²SCAN+rVV10_at_250_C": {"equation": "O–H* + SiH₃(nBu) → O–SiH₂(nBu)* + H₂", "doubts": ["Some of these results are doubtful; see the notes after them."], "sort": "exchange of its H with the face's O–H", "lengths_at_its_top_Å": {"O–H, parting": 1.1, "Si–H, parting": 1.72, "H–H, forming": 1.17, "Si–O, forming": 1.66}, "barrier_eV": {"r²SCAN+rVV10": 1.13, "rev-vdW-DF2": 1.23, "optB88-vdW": 1.4, "HSE06-D3(BJ)": 1.24, "ωB97M-V": 1.51, "spread": "0.38 eV (34%)"}, "top_eV": {"r²SCAN+rVV10": 0.28, "rev-vdW-DF2": 0.53, "optB88-vdW": 0.43, "HSE06-D3(BJ)": 0.19, "ωB97M-V": 0.57, "spread": "0.38 eV (136%)"}, "reaction_energy_with_the_by_product_in_the_gas_eV": {"r²SCAN+rVV10": -1.33, "rev-vdW-DF2": -1.16, "optB88-vdW": -1.36, "HSE06-D3(BJ)": -1.38, "ωB97M-V": -1.3, "spread": "0.22 eV (17%)"}, "the_same_with_the_product_settled_to_a_lower_form_which_the_rates_do_not_use_eV": {"r²SCAN+rVV10": -1.46, "rev-vdW-DF2": -1.28, "optB88-vdW": -1.54, "HSE06-D3(BJ)": -1.54, "ωB97M-V": -1.51, "spread": "0.26 eV (18%)"}, "desorption_barrier_of_the_by_product_eV": {"r²SCAN+rVV10": 0.08, "rev-vdW-DF2": 0.08, "optB88-vdW": 0.1, "HSE06-D3(BJ)": 0.1, "ωB97M-V": 0.09, "spread": "0.02 eV"}, "vibrations": "calculated", "log10_prefactor_per_second_at_250_C": 10.9, "notes_on_the_results": {"doubts": ["Another proposed path, which might be lower, came to nothing in DFT."]}}, "log10_rate_of_the_fastest_reaction_per_site_per_second": {"r²SCAN+rVV10": [-3.6, -3.2], "rev-vdW-DF2": [-7.0, -5.9, -5.2], "optB88-vdW": [-5.9, -5.0, -4.4], "HSE06-D3(BJ)": [-3.1, -2.6, -2.4], "ωB97M-V": [-7.5, -6.3, -5.5]}, "other_reactions": [{"equation": "SiH₃(nBu) → SiH₂(nBu)* + H*, with one of the face's OH pulled off it and onto the Si in the product's settled form, so that the unit has no bond to the face", "doubts": ["Some of these results are doubtful; see the notes after them."], "r²SCAN+rVV10": {"reaction_energy_eV": -0.22}, "notes_on_the_results": {"doubts": ["At 250 °C its product mostly falls back.", "Its product is a neutral SiC₄H₁₂O with no bond to the face, which could desorb. That wasn't calculated, so its rate isn't that of anything's staying, and leaves out any escape before that product falls back.", "Its reaction energy is that of a lower form of the product, to which no way was calculated."]}}]}}, "inhibitor_layers": {"W(110)": {"form": "a layer of SiC₄H₁₁ from SiH₃(nBu), held by Si–W bonds (SiH₃(nBu) → SiC₄H₁₁* + ½ H₂)", "molecules_in_the_cell": 7, "molecules_per_nm2": 4.7, "height_Å": 7.7, "bonds_to_the_face": {"Si–W": {"for_each_molecule": 3.0, "mean_Å": 2.53}}, "share_of_the_face_hidden_from_above": 0.98, "widest_opening_from_above_Å": 0.8, "widest_opening_with_one_missing_Å": 2.1, "energy_of_adding_the_first_eV": {"r²SCAN+rVV10": -2.89, "rev-vdW-DF2": -2.52, "optB88-vdW": -2.39, "spread": "0.50 eV (17%)"}, "loss_by_heat": {"equation": "C₄H₁₁Si* → C₄H₉* + H₂Si*", "doubts": ["Some of these results are doubtful; see the notes after them."], "reaction_energy_eV": {"r²SCAN+rVV10": 1.71, "rev-vdW-DF2": 1.58, "optB88-vdW": 1.59, "spread": "0.13 eV (8%)"}, "vibrations": "calculated and estimated", "log10_rate_of_crossing_its_top_per_molecule_per_second": {"r²SCAN+rVV10": [-12.3, -7.4, -4.1], "rev-vdW-DF2": [-10.6, -6.0, -2.9], "optB88-vdW": [-10.8, -6.2, -3.1], "spread": [1.7, 1.4, 1.2]}, "notes_on_the_results": {"doubts": ["By r²SCAN+rVV10 at 250 °C its product mostly falls back, so its rate of crossing is an upper limit on its decomposing by this path.", "A stretch of its way has no located saddle, and a higher one may lie there.", "In C₄H₁₁Si* → C₄H₉* + H₂Si* nothing was followed to the gas. Its products lie where the path ended, which may be far above their lowest places. So the molecule may decompose nearly as fast as it crosses that top."]}}, "notes_on_the_results": {"doubts": ["With one more molecule, other bonds changed as DFT relaxed it, so a denser layer of further products may form."]}}, "HfO₂": {"form": "a layer of SiC₄H₁₁ from SiH₃(nBu), held by Si–O bonds, in place of some of the face's H (SiH₃(nBu) + H* → SiC₄H₁₁* + H₂)", "molecules_in_the_cell": 5, "molecules_per_nm2": 4.2, "height_Å": 6.0, "bonds_to_the_face": {"Si–O": {"for_each_molecule": 1.0, "mean_Å": 1.65}}, "share_of_the_face_hidden_from_above": 0.97, "widest_opening_from_above_Å": 1.0, "widest_opening_with_one_missing_Å": 1.7, "face's_protons_left_in_the_cell": {"O–H": 3}, "energy_of_adding_the_first_eV": {"r²SCAN+rVV10": -1.6, "rev-vdW-DF2": -1.43, "optB88-vdW": -1.68, "HSE06-D3(BJ)": -1.64, "ωB97M-V": -1.64, "spread": "0.25 eV (16%)"}, "notes_on_the_results": {"doubts": ["By r²SCAN+rVV10 this form wouldn't be taken up in 100 s at 100 Pa and then stay for a second, between 100 and 300 °C, so the layer may not form."]}}}, "precursor_on_a_full_layer": {"W(110)": {"cell": "1.48 nm², with 196 atoms in the slab and its layer, 2×2 k-points and a cutoff of 510 eV", "whole_molecule": {"held_by": "no bond or hydrogen bond, going by distances", "shortest_distances_Å": {"its Hf to an inhibitor's H": 3.18}, "height_of_its_Hf_above_the_undisturbed_layer's_highest_heavy_atom_Å": 3.2, "bader_charge_of_the_bound_molecule_e": 0.02, "binding_energy_eV": {"r²SCAN+rVV10": -0.62, "rev-vdW-DF2": -0.54, "optB88-vdW": -0.85, "spread": "0.31 eV (50%)"}, "vibrations": "estimated", "desorption": {"log10_rate_constant_per_second": {"r²SCAN+rVV10": ["at once", "at once", "at once"], "rev-vdW-DF2": ["at once", "at once", "at once"], "optB88-vdW": [10.3, 12.0, "at once"]}}}, "fastest_reaction_by_r²SCAN+rVV10_at_250_C": {"doubts": ["Some of these results are doubtful; see the notes after them."], "sort": "scission of one of its C–H bonds", "lengths_at_its_top_Å": {"C–H, parting": 1.96}, "barrier_eV": {"r²SCAN+rVV10": 2.65, "rev-vdW-DF2": 2.87, "optB88-vdW": 2.74, "spread": "0.22 eV (8%)"}, "reaction_energy_eV": {"r²SCAN+rVV10": 1.12, "rev-vdW-DF2": 1.27, "optB88-vdW": 0.87, "spread": "0.40 eV (36%)"}, "vibrations": "estimated", "log10_prefactor_per_second_at_250_C": 9.1, "notes_on_the_results": {"doubts": ["By r²SCAN+rVV10 at 250 °C its H could return within a second, so its rate holds only if that H is carried off.", "Its product has a HfC₈H₂₃N₄ with no bond to the face or the layer. Whether that would stay wasn't calculated."]}}, "log10_rate_of_the_fastest_reaction_per_site_per_second": {"r²SCAN+rVV10": [-28.9, -24.5, -21.6], "rev-vdW-DF2": [-32.4, -27.4, -24.0], "optB88-vdW": [-27.2, -23.2, -20.4], "spread": [5.2, 4.2, 3.6]}}, "HfO₂": "It wasn't calculated, since this layer isn't shown to stay at any of these temperatures, by any of the methods."}, "precursor_on_a_layer_with_one_molecule_missing": {"HfO₂": "It wasn't calculated, since this layer isn't shown to stay at any of these temperatures, by any of the methods."}, "comparison": {"about": "These are calculated steps on ideal slabs, and no forecast of whether or where a film grows, even where the methods agree. A rule that we built on such steps called 22 of 50 published cases of selective deposition rightly (44%), where always saying “no selectivity” gets 25. What follows comes from the same states as the rates above. The precursor's uptake is how often an empty site gains it for at least a second. Where the bound molecule stays that long, every collision is assumed to count, less any that a calculated saddle before that state turns back. Otherwise it's the collisions times the chance of its likeliest reaction that leaves its central atom there. It has a range where a product can fall back or carry that atom off, or where the whole molecule, if it ignored its neighbours, would fill most sites but leaves within a second, as the further step that uses that state up takes a second or no time. Where r²SCAN+rVV10 has a by-product leave within that second, its calculated exit is the further step, and gives no range. By our own criterion the inhibitor stays where a lone molecule takes the layer's form within 100 s at 100 Pa, and then can't return to the gas within a second. A form that loses an H to a metal, or an acidic one to a bare metallic nitride's N or a metal's adsorbed O (whose hop to the metal is assumed), stays instead unless it's over 0.2 eV uphill in free energy, with that H adsorbed or gone as H₂ at 0.1 Pa, and always where we lack the H's energy. The layer is then taken to be complete, unless heat removes one of its molecules, or takes one over the top of a scission on a metal (other than a β hydrogen's), within a second, which may only thin it, and the precursor then has no rate. Nor has it where a form that wouldn't last crosses such a top, or loses one of two fragments other than H, sooner than it returns to the gas. Otherwise, where no form stays the surface is taken to be clean, though a few molecules may still break there, and where only another form does, whose layer wasn't calculated, the precursor has no rate. A layer is full by our own cut-off on what a further molecule gains, and a missing molecule's site is as it was before the inhibitor came. Further bonds, cross-links and reactions of a molecule's leftover ligands are left out, and only a few sorts of loss were searched. A form that has given off a by-product is assumed not to return, though on a hydroxylated oxide it might, by taking a neighbouring OH's proton.", "the_inhibitor's_fate": {"W(110)": {"r²SCAN+rVV10": ["stays", "stays", "stays"], "rev-vdW-DF2": ["stays", "stays", "stays"], "optB88-vdW": ["stays", "stays", "stays"]}, "HfO₂": {"r²SCAN+rVV10": ["reacts too slowly to stay", "reacts too slowly to stay", "reacts too slowly to stay"], "rev-vdW-DF2": ["reacts too slowly to stay", "reacts too slowly to stay", "reacts too slowly to stay"], "optB88-vdW": ["reacts too slowly to stay", "reacts too slowly to stay", "reacts too slowly to stay"], "HSE06-D3(BJ)": ["reacts too slowly to stay", "reacts too slowly to stay", "reacts too slowly to stay"], "ωB97M-V": ["reacts too slowly to stay", "reacts too slowly to stay", "reacts too slowly to stay"]}}, "log10_of_the_precursor's_uptake_on_W(110)_over_that_on_HfO₂": {"without the inhibitor": {"r²SCAN+rVV10": [0.0, 0.0, 0.0], "rev-vdW-DF2": [0.0, 0.0, 0.2], "optB88-vdW": [0.0, 0.0, 0.0], "spread": [0.0, 0.0, 0.2]}}, "at_250_C": {"the inhibitor": "By r²SCAN+rVV10, on W(110) the inhibitor stays, and on HfO₂ it reacts too slowly to stay. On W(110) each of its molecules keeps a reactive group on its Si, whose further reactions are left out. On W(110) no rate is given for the layer's loss by H₂O. On HfO₂ the inhibitor would react in about 10^3.6 s, so a longer dose or a slightly lower barrier would leave some of it.", "without the inhibitor": "By r²SCAN+rVV10, on W(110) the precursor binds by 4.0 eV and stays, and is assumed to be taken up at every collision, which is an upper limit, as any barrier on its way in is left out. On HfO₂ the precursor is taken up by reacting (O–H* + Hf(NMe₂)₄ → O–Hf(NMe₂)₃* + HNMe₂), at about 10^4 s⁻¹. Its calculated uptake is within tenfold on the two by all 3 methods. It's over 1 s⁻¹ on both by all 3 methods."}}, "run_times": {"about": "Measured hours of all the calculations that this pair draws on, most of which other records share. A card is a GPU.", "programs": ["dft", "dft", "PET-MAD-S 1.6.0", "simple-dftd3 1.7"], "r²SCAN+rVV10": {"core_hours": 1378.21}, "rev-vdW-DF2": {"core_hours": 178.96}, "optB88-vdW": {"core_hours": 190.98}, "HSE06-D3(BJ)": {"core_hours": 103.95, "card_hours": 0.07}, "ωB97M-V": {"core_hours": 373.34, "card_hours": 0.16}, "searches, and other runs": {"core_hours": 544.57, "card_hours": 0.31}}}